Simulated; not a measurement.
{"material": "Al0.67Sc0.33N with Y on 8.33% of the cation sites, as a (0001) film at +1% biaxial strain", "wanted": "its permittivity, stiffness and piezoelectric constants", "series": ["Wurtzites with 4 Y on cation sites, in a cell of 48 formula units, as a film at +1% strain: the host changes", "Al0.67Sc0.33N with 4 X on cation sites, in a cell of 48 formula units, as a film at +1% strain: the element X changes", "Al0.67Sc0.33N with 4 Y on cation sites, in a cell of 48 formula units, as a film: the strain changes", "Al0.67Sc0.33N with n Y on cation sites, in a cell of 48 formula units, as a film at +1% strain: the number n changes"], "method": "Plane-wave PAW DFT in our DFT code, at 0 K, in a neutral periodic cell of 48 formula units, Al28Sc16Y4N48, with a smooth cutoff centred at 570 eV (510 in HSE06). Structures were searched with the learned potential PET-MAD, and relaxed on the forces of r²SCAN+rVV10. The cations are in one fixed quasi-random arrangement. The film is a bulk cell with no surfaces, whose plane is held at this strain from the same composition's stress-free wurtzite phase (positive is tensile). Its height is free. Values in r²SCAN, PBEsol and LDA are each relaxed again in that functional, on its own lattice. Gaps are between the last filled and the first empty level on four k-points that include Γ, after a search for lower electronic states, and HSE06's are on the r²SCAN+rVV10 structures. Optical permittivities and Born charges are by perturbation theory, on k-points that our DFT code refines. The ions' harmonic response, the stiffness and the Berry phases are by finite differences on the k-point (¼, ¼, ¼).", "definitions": "Permittivities are relative and at fixed strain, stiffnesses are at fixed field, and piezoelectric constants are the proper ones. All are those of one domain, with no part from moving walls, hopping defects or a change of phase. Axis 3 is c, from a cation to the anion that it bonds along c, and the tensors are averaged about it. d33f = e33/C33 and e31f = e31 − e33·C13/C33 are a clamped film's, kt² = e33²/(e33² + ε₀·ε33·C33), and the sound speed is the longitudinal one at open circuit. Stiffnesses are the slopes of the stress in the strained state, and C13 is that of σ3. The effective polar frequency is that at which one vibration with all the Born charges' strength would give the ions' part of the permittivity. The shifts are means along axis 3, for a field or a strain along it, and linearity is tested only there. Coordinations are Hoppe's effective ones.", "known_errors": ["Mean errors of r²SCAN+rVV10 against measurements at room temperature, with marks that were set beforehand: undoped wurtzites' stiffness, 5% on 15 values (mark 10%); undoped wurtzites' piezoelectric constants, 17% on 6 values (mark 20%); undoped wurtzites' static permittivity, 8% on 5 values (mark 15%); AlScN's stiffness, 5% on 14 values (mark 10%) and 8% on 6 changes with doping (mark 50%); AlScN's piezoelectric constants e, 10% on 11 values (mark 20%) and 22% on 2 changes with doping (mark 50%); AlScN's piezoelectric constants d, 13% on 7 values (mark 30%); d33 in wurtzite alloys other than AlScN, 57% on 4 values (mark 30%), which misses; their gain in d33, 37% on 6 changes with doping (mark 50%); AlN alloys' coupling, 36% on 7 values (mark 30%) and 65% on 2 changes with doping (mark 50%), which misses; AlN alloys' sound speed, 6% on 5 values (mark 7%) and 20% on 3 changes with doping (mark 50%); AlN alloys' static permittivity, 19% on 8 values (mark 20%); wurtzites' optical permittivity, 12% on 11 values (mark 10%) and 37% on 5 changes with doping (mark 50%), which misses.", "For AlN and its alloys alone, the sizes were off by these amounts: static permittivity −35 to +15% (9 values); constants e −13 to +24% (14 values); constants d −22 to +28% (9 values); coupling −4 to +94% (7 values); stiffness −16 to +14% (19 values); optical permittivity −6 to −3% (3 values).", "Most alloys' measured values are films' or resonators', and laboratories differ by up to about half, so that error may not all be the method's. Strained films, GaN's piezoelectric constants and hosts other than AlN, GaN and ZnO weren't checked against measurements.", "Against denser k-meshes, in three alloys, the semilocal permittivities, stiffnesses and e33 moved by 0.2% at most, and the shears' e by under 2%.", "In 8 polar cells VASP, along our DFT code's patterns of shifts, differed on average by 12.6% in the ions' part of ε33, 1.2% in e33 and 0.3% in C33.", "In 12 nitride alloys, the standard deviation between two or three quasi-random arrangements was 0 to 8% in e33, 1 to 12% in d33f and 0 to 5% in ε33."], "phases": {"wurtzite": {"static_permittivity_33": {"r²SCAN+rVV10": 14.85, "r²SCAN": 14.8, "PBEsol": 16.2, "LDA": 16.04}, "static_permittivity_11": {"r²SCAN+rVV10": 10.2, "r²SCAN": 10.26, "PBEsol": 10.77, "LDA": 10.57}, "optical_permittivity_33": {"r²SCAN+rVV10": 5.44, "r²SCAN": 5.42, "PBEsol": 6.01, "LDA": 5.96}, "optical_permittivity_11": {"r²SCAN+rVV10": 5.23, "r²SCAN": 5.2, "PBEsol": 5.71, "LDA": 5.68}, "e33_C_per_m2": {"r²SCAN+rVV10": 2.94, "r²SCAN": 2.84, "PBEsol": 3.19, "LDA": 3.36}, "e31_C_per_m2": {"r²SCAN+rVV10": -0.75, "r²SCAN": -0.71, "PBEsol": -0.79, "LDA": -0.85}, "e15_C_per_m2": {"r²SCAN+rVV10": -0.21, "r²SCAN": -0.19, "PBEsol": -0.2, "LDA": -0.22}, "d33f_pm_per_V": {"r²SCAN+rVV10": 16.89, "r²SCAN": 16.05, "PBEsol": 21.17, "LDA": 21.79}, "e31f_C_per_m2": {"r²SCAN+rVV10": -2.96, "r²SCAN": -2.76, "PBEsol": -3.55, "LDA": -3.89}, "thickness_coupling_kt2_percent": {"r²SCAN+rVV10": 27.4, "r²SCAN": 25.8, "PBEsol": 32.0, "LDA": 34.0}, "C33_GPa": {"r²SCAN+rVV10": 174, "r²SCAN": 177, "PBEsol": 151, "LDA": 154}, "C11_GPa": {"r²SCAN+rVV10": 272, "r²SCAN": 271, "PBEsol": 261, "LDA": 274}, "C12_GPa": {"r²SCAN+rVV10": 145, "r²SCAN": 140, "PBEsol": 145, "LDA": 156}, "C13_GPa": {"r²SCAN+rVV10": 131, "r²SCAN": 128, "PBEsol": 130, "LDA": 139}, "C44_GPa": {"r²SCAN+rVV10": 104, "r²SCAN": 103, "PBEsol": 100, "LDA": 105}, "sound_speed_along_c_km_per_s": {"r²SCAN+rVV10": 8.2, "r²SCAN": 8.19, "PBEsol": 7.86, "LDA": 7.96}, "gap_eV": {"r²SCAN+rVV10": 3.38, "r²SCAN": 3.44, "PBEsol": 2.86, "LDA": 2.78, "HSE06": 4.19}, "lattice_constants_A": {"r²SCAN+rVV10": [3.36, 4.951], "r²SCAN": [3.362, 4.974], "PBEsol": [3.367, 4.91], "LDA": [3.343, 4.848]}, "what_explains_them_in_r²SCAN+rVV10": {"c_over_a": 1.474, "mean_u": 0.4066, "least_and_most_buckling_of_a_column_A": [0.2, 0.6], "volume_per_cation_site_A3": 24.2, "density_g_per_cm3": 3.577, "by_element": {"Al": {"coordination": 4.0, "bond_A": 1.922, "bader_charge_e": 2.49, "born_charge_11_33_e": [2.67, 2.77], "shift_against_N_pm_per_MV_per_cm": 0.31, "shift_against_N_pm_per_percent_of_strain": 1.3}, "Sc": {"coordination": 4.1, "bond_A": 2.097, "bader_charge_e": 1.88, "born_charge_11_33_e": [3.0, 3.31], "shift_against_N_pm_per_MV_per_cm": 0.54, "shift_against_N_pm_per_percent_of_strain": 2.27}, "Y": {"coordination": 4.2, "bond_A": 2.226, "bader_charge_e": 1.96, "born_charge_11_33_e": [3.19, 3.4], "shift_against_N_pm_per_MV_per_cm": 0.51, "shift_against_N_pm_per_percent_of_strain": 1.98}, "N": {"coordination": 3.7, "bond_A": 1.978, "bader_charge_e": -2.24, "born_charge_11_33_e": [-2.82, -3.0]}}, "mean_stress_in_the_plane_GPa": 2.3, "effective_polar_frequency_11_33_per_cm": [574, 443], "ions'_part_of_the_permittivity_33": {"linear": 9.41, "between fields of ±1 MV/cm": 9.39}, "with_the_ions_clamped": {"e33_C_per_m2": -0.42, "C33_GPa": 335}, "ions'_part_of_e33_C_per_m2": {"linear": 3.36, "between strains of ±0.5%": 3.37}}}}, "changes": {"from": "Al0.67Sc0.33N with Y on 8.33% of the cation sites, as a (0001) film at 0% biaxial strain", "the wurtzite phase's static permittivity along c": {"r²SCAN+rVV10": 0.91, "r²SCAN": 0.86, "PBEsol": 1.13, "LDA": 1.17, "methods_agree_on_the_sign": "yes"}, "the wurtzite phase's e33, in C/m²": {"r²SCAN+rVV10": 0.34, "r²SCAN": 0.33, "PBEsol": 0.39, "LDA": 0.42, "methods_agree_on_the_sign": "yes"}, "the wurtzite phase's d33 with its plane clamped, in pm/V": {"r²SCAN+rVV10": 3.55, "r²SCAN": 3.32, "PBEsol": 4.89, "LDA": 5.06, "methods_agree_on_the_sign": "yes"}, "the wurtzite phase's thickness coupling kt², in %": {"r²SCAN+rVV10": 5.5, "r²SCAN": 5.3, "PBEsol": 6.6, "LDA": 6.8, "methods_agree_on_the_sign": "yes"}, "the wurtzite phase's C33, in GPa": {"r²SCAN+rVV10": -21, "r²SCAN": -20, "PBEsol": -21, "LDA": -22, "methods_agree_on_the_sign": "yes"}}, "r²SCAN+rVV10_structure_of_the_wurtzite_phase": {"cell_A": [[10.08, 0.0, 0.0], [0.0, 11.639, 0.0], [0.0, 0.0, 9.902]], "fractional_positions": {"Al": "0.9986 0.0081 0.0044; 0.1648 0.2386 0.0103; 0.9971 0.1553 0.2534; 0.9938 0.0021 0.5033; 0.1536 0.2441 0.5000; 0.9963 0.1518 0.7540; 0.1594 0.9272 0.2551; 0.9956 0.5019 0.5104; 0.9949 0.6744 0.7562; 0.1601 0.9227 0.7533; 0.3358 0.1684 0.2651; 0.5086 0.4074 0.2680; 0.5118 0.2447 0.5025; 0.3375 0.4940 0.0215; 0.4990 0.7591 0.0021; 0.5092 0.9240 0.2584; 0.5115 0.7575 0.5053; 0.5003 0.9155 0.7479; 0.8372 0.2373 0.0068; 0.6665 0.1605 0.2570; 0.6712 0.9978 0.5067; 0.8337 0.2327 0.5022; 0.6731 0.1554 0.7495; 0.8290 0.9270 0.2579; 0.6716 0.5076 0.5070; 0.8313 0.7548 0.5149; 0.6672 0.6827 0.7493; 0.8373 0.9247 0.7476", "Sc": "0.1647 0.4015 0.2419; 0.0001 0.4920 0.9970; 0.1681 0.7586 0.9827; 0.1620 0.7566 0.5087; 0.3276 0.0017 0.0076; 0.4965 0.2494 0.9948; 0.3348 0.9963 0.4809; 0.3314 0.1567 0.7314; 0.5010 0.4163 0.7262; 0.3404 0.6793 0.2366; 0.3358 0.5026 0.4745; 0.3452 0.6716 0.7484; 0.6660 0.0010 0.9921; 0.8276 0.4029 0.2557; 0.8298 0.7682 0.9846; 0.6634 0.6760 0.2523", "Y": "0.1742 0.4100 0.7490; 0.9946 0.6755 0.2433; 0.8318 0.4019 0.7331; 0.6590 0.5047 0.9888", "N": "0.9953 0.9993 0.1978; 0.1656 0.2235 0.2030; 0.9953 0.1610 0.4433; 0.1487 0.4088 0.4627; 0.0001 0.9959 0.6936; 0.1469 0.2284 0.6880; 0.0018 0.1667 0.9492; 0.1805 0.4045 0.9876; 0.9940 0.4899 0.2039; 0.1746 0.7749 0.1960; 0.9856 0.6641 0.4701; 0.1471 0.9252 0.4444; 0.0017 0.5191 0.7070; 0.1575 0.7588 0.7253; 0.9952 0.6670 0.9544; 0.1521 0.9333 0.9436; 0.3374 0.0049 0.2298; 0.5018 0.2468 0.2141; 0.3342 0.1815 0.4599; 0.5205 0.4087 0.4638; 0.3313 0.9809 0.6956; 0.5185 0.2367 0.6946; 0.3208 0.1686 0.9439; 0.4752 0.4160 0.9375; 0.3491 0.4907 0.2225; 0.5036 0.7737 0.1917; 0.3469 0.6852 0.4544; 0.5209 0.9135 0.4481; 0.3400 0.5096 0.6792; 0.5151 0.7620 0.6937; 0.3465 0.6567 0.9723; 0.4904 0.9109 0.9388; 0.6657 0.0046 0.2053; 0.8325 0.2271 0.2002; 0.6689 0.1595 0.4490; 0.8322 0.4105 0.4780; 0.6657 0.9953 0.7023; 0.8358 0.2132 0.6891; 0.6768 0.1713 0.9407; 0.8367 0.3936 0.9618; 0.6562 0.4960 0.2160; 0.8191 0.7763 0.1941; 0.6722 0.6711 0.4635; 0.8333 0.9185 0.4542; 0.6634 0.5236 0.7051; 0.8343 0.7603 0.7106; 0.6537 0.6898 0.9414; 0.8466 0.9381 0.9361"}}, "run_times": ["one phase's search with PET-MAD, and its r²SCAN+rVV10 relaxations in our DFT code, 2 runs (96 atoms): 153 to 218 s each on 8 vCPUs (AMD EPYC).", "one phase's r²SCAN+rVV10 relaxations in our DFT code as a clamped film, with starts and steps from PET-MAD (96 atoms): 666 s on 8 vCPUs (Intel Xeon).", "r²SCAN+rVV10 relaxations and responses to fields and strains, for 1 phase, in our DFT code (96 atoms): 1,059 s on 16 vCPUs (Intel Xeon 6975P-C).", "the phases relaxed again in r²SCAN, in our DFT code, with steps from PET-MAD (96 atoms): 81 s on 8 vCPUs (AMD EPYC).", "r²SCAN relaxations and responses to fields and strains, for 1 phase, in our DFT code (96 atoms): 421 s on 16 vCPUs (AMD EPYC).", "the phases relaxed again in PBEsol, in our DFT code, with steps from PET-MAD (96 atoms): 98 s on 8 vCPUs (Intel Xeon).", "PBEsol relaxations and responses to fields and strains, for 1 phase, in our DFT code (96 atoms): 676 s on 16 vCPUs (Intel Xeon Platinum 8488C).", "the phases relaxed again in LDA, in our DFT code, with steps from PET-MAD (96 atoms): 108 s on 8 vCPUs (AMD EPYC 9755).", "LDA relaxations and responses to fields and strains, for 1 phase, in our DFT code (96 atoms): 304 s on 16 vCPUs (AMD EPYC).", "HSE06 single points in our DFT code, with a search for lower electronic states (96 atoms): 125 s on 16 vCPUs (AMD EPYC)."]}